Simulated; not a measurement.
{"formula": "YIrBi", "space_group": "P-62m", "property": "plasma frequency and Fermi velocity", "method": {"name": "r²SCAN", "program": "The DFT code and BoltzTraP2 26.3.1", "known_error": "In our tests on 28 metals, its plasma frequencies missed the measured ones by 13% in the median and were mostly too high, most of all in the magnets Fe and FeSn, at 1.7 and 2.6 times the measured."}, "notes": ["BoltzTraP2 interpolated the bands from 228 irreducible k-points. The sums over the Fermi surface are at 300 K, without spin–orbit coupling. The plasma frequency is Drude's, unscreened. All electrons are taken to have one mean free path λ, which isn't calculated. Correlations that make electrons heavier are left out."], "values": {"plasma_frequency_eV": 2.25, "rms_fermi_velocity_1e5_m_per_s": 2.76, "resistivity_times_mean_free_path_1e-16_ohm_m2": 33.0, "lowest_plasma_frequency_eV": 1.67, "highest_plasma_frequency_eV": 3.09, "resistivity_times_mean_free_path_along_best_axis_1e-16_ohm_m2": 18.2, "resistivity_times_mean_free_path_along_worst_axis_1e-16_ohm_m2": 55.6}, "structure": {"cell": {"a": 7.602, "c": 4.028}, "sites": [["Y", "3f", 0.3983, 0, 0], ["Ir", "1a", 0, 0, 0], ["Ir", "2d", "1/3", "2/3", 0.5], ["Bi", "3g", 0.7329, 0, 0.5]], "relaxed_in": "r²SCAN", "starting_structure": "a calculated one from the Open Quantum Materials Database"}, "ground_state": {"method": "r²SCAN", "program": "dft", "energy_above_hull_meV_per_atom": 112, "magnetic_order": "none"}, "notes_on_the_results": {"notes": ["The plasma frequency is 1.67 eV in the ab plane and 3.09 along c, with a root mean square of 2.25. On their own k-mesh, these sums have 0.57 states per eV and atom at the Fermi level.", "The resistivity times λ is 55.6 × 10⁻¹⁶ Ω m² in the ab plane and 18.2 along c, with a harmonic mean of 33.0."]}, "run_times": {"this_property": ["r²SCAN single point with band energies (9 atoms, 250 k-points, bands at 49 k-points): 28 s on 4 vCPUs (Intel Xeon).", "r²SCAN single point with band energies, 4 runs (9 atoms, 250 k-points): from 11 s (bands at 108 k-points) to 44 s (bands at 320 k-points) on 16 vCPUs (Intel Xeon), summing to 1.9 min.", "BoltzTraP2, band interpolation and Boltzmann transport, 3 runs (9 atoms, 6 bands): from 3 s (49 irreducible k-points) to 3 s (228 irreducible k-points) on 4 vCPUs (AMD EPYC), summing to 9 s.", "Together these used 33 vCPU-minutes."]}}